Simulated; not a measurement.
{"formula": "Rb2TcBr2Cl4", "space_group": "I4/mmm", "property": "Bader charges", "method": {"name": "r²SCAN+rVV10, with Bader's analysis of the density", "program": "our DFT code", "known_error": "In our tests on over 100 crystals, our DFT code's and VASP's mean charges of an element differed by 0.01 e in the median, and by about 0.3 e at most, in perchlorates, where our DFT code's match a calculation with all the electrons."}, "notes": ["A Bader charge is not an oxidation state: in a salt it's usually smaller, and in an alloy it also counts how the atoms share the space.", "Our own script averages the atoms' charges, and gives any maximum of the density on a bond between two like atoms of a non-metal or metalloid to those atoms.", "The remaining notes are on the crystal's structure and ground state.", "Without a U, the gap in r²SCAN+rVV10 of a compound with moments on an open d shell can be several times too narrow.", "r²SCAN+rVV10 can choose the wrong magnetic order, or give one to a crystal that really has none."], "values": {"mean_charges_e": {"Rb": 0.87, "Tc": 1.62, "Br": -0.51, "Cl": -0.59}, "mean_basin_volumes_Å3": {"Rb": 27.1, "Tc": 12.7, "Br": 34.2, "Cl": 29.8}}, "structure": {"cell": {"a": 7.131, "c": 10.01}, "sites": [["Rb", "4d", 0, 0.5, 0.25], ["Tc", "2a", 0, 0, 0], ["Br", "4e", 0, 0, 0.2514], ["Cl", "8h", 0.2343, 0.2343, 0]], "relaxed_in": "r²SCAN+rVV10", "starting_structure": "a calculated one from the Alexandria database"}, "ground_state": {"method": "r²SCAN+rVV10", "program": "our DFT code", "energy_above_hull_meV_per_atom": 4, "magnetic_order": "antiferromagnetic"}, "run_times": {"this_property": ["Our DFT code, r²SCAN+rVV10 single point with Bader charges (18 atoms, 72 k-points, spin-polarised): 26 s on 16 vCPUs (Intel Xeon)."]}}